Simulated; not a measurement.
{"material": "amorphous Sb₅₅Ge₁₀Te₂₆Se₉", "nominal_atomic_percent": {"Ge": 10.0, "Sb": 55.0, "Se": 9.0, "Te": 26.0}, "how_its_cells_were_made": "A learned potential (a NEP) cooled 6 melts of about 100 atoms (starting temperature 1200 K) at 0.7 to 2.1 K/ps, under 0.3 GPa, and another, PET-MAD, annealed them. VASP, in r²SCAN+rVV10 without spin, then relaxed each glass's atoms and volume at 0 K. The melts were cooled under a load, which was chosen to bring six trial glasses near their measured densities. So fast a quench leaves more disorder than a real glass has, and the composition may really crystallise or unmix.", "cell": "Number 3 of 6. One cell's values scatter about the glass's.", "atoms_in_the_cell": {"Ge": 10, "Sb": 54, "Se": 9, "Te": 26}, "structure": {"method": "A learned potential's quench, last relaxed in r²SCAN+rVV10 by our DFT code.", "cubic_cell_side_angstrom": 14.795, "positions_angstrom": {"Ge": [[10.04, 12.67, 13.09], [11.96, 4.4, 7.28], [7.45, 11.32, 10.47], [13.53, 14.28, 5.3], [8.65, 3.89, 1.83], [12.54, 9.03, 8.99], [13.16, 11.97, 7.98], [9.79, 7.53, 6.4], [7.63, 12.41, 12.76], [9.66, 2.23, 9.35]], "Sb": [[2.41, 0.04, 10.02], [3.25, 5.56, 5.5], [2.41, 14.0, 7.28], [5.05, 1.42, 4.34], [12.84, 7.44, 14.48], [3.14, 7.53, 0.7], [13.1, 4.79, 2.34], [8.98, 10.84, 8.16], [1.62, 14.19, 14.36], [6.63, 0.52, 1.03], [4.74, 7.72, 8.99], [9.78, 5.46, 13.29], [12.08, 12.06, 2.06], [6.65, 9.89, 6.52], [13.96, 14.23, 1.75], [5.2, 8.49, 2.45], [2.3, 5.52, 11.76], [1.22, 1.96, 3.41], [1.45, 8.19, 10.77], [2.76, 12.75, 12.1], [3.55, 8.34, 4.78], [6.41, 3.42, 0.46], [13.32, 11.29, 13.99], [14.64, 13.19, 12.3], [8.19, 10.37, 4.12], [7.05, 10.42, 14.48], [8.15, 13.21, 4.67], [0.37, 9.11, 14.13], [14.39, 10.0, 5.63], [4.67, 1.71, 10.31], [2.05, 10.3, 7.15], [7.38, 3.91, 12.58], [1.2, 2.07, 13.4], [4.15, 11.25, 2.15], [0.13, 1.57, 10.74], [13.18, 1.58, 3.75], [11.18, 5.37, 9.79], [10.4, 13.98, 0.61], [8.24, 7.14, 0.34], [9.76, 9.6, 0.62], [5.34, 13.89, 7.77], [6.15, 14.63, 13.09], [0.82, 8.2, 3.69], [3.62, 3.64, 8.36], [10.92, 10.14, 12.8], [4.59, 9.03, 11.59], [1.06, 4.88, 3.6], [8.61, 1.31, 12.77], [8.47, 3.74, 5.77], [11.18, 14.1, 11.1], [8.51, 0.03, 10.18], [2.63, 1.8, 5.93], [2.96, 4.68, 1.39], [1.97, 7.52, 8.04]], "Se": [[8.84, 6.12, 2.64], [4.62, 5.41, 10.23], [8.83, 2.28, 3.59], [10.92, 5.6, 5.46], [6.62, 12.14, 1.69], [8.54, 13.31, 7.25], [12.49, 0.42, 14.5], [10.16, 7.88, 8.76], [11.54, 11.84, 9.89]], "Te": [[0.72, 12.87, 4.39], [11.33, 12.95, 4.72], [0.91, 4.08, 9.54], [10.56, 2.07, 6.84], [6.33, 2.28, 7.14], [0.57, 11.27, 9.38], [4.97, 4.51, 3.45], [13.66, 7.55, 7.09], [4.77, 6.71, 13.35], [13.53, 7.38, 11.08], [11.64, 2.77, 10.94], [14.4, 5.04, 14.59], [3.68, 10.74, 14.21], [13.49, 14.69, 7.87], [4.95, 11.57, 9.58], [5.2, 13.15, 5.06], [8.5, 4.58, 9.16], [3.85, 2.76, 12.8], [10.72, 9.74, 5.36], [14.13, 3.57, 6.19], [12.57, 7.53, 2.55], [7.47, 8.87, 11.56], [10.77, 3.58, 0.28], [0.82, 10.34, 1.87], [7.23, 7.15, 6.18], [3.9, 0.52, 1.8]]}}, "density": {"method": "The volume that VASP's r²SCAN+rVV10 gave after the learned potential's quench.", "known_error": "It was about 4% under the measured density in 32 chalcogenide glasses and films.", "g_per_cm3": 5.81}, "thermal_conductivity": {"method": "Calculated by the harmonic theory of Allen and Feldman, in r²SCAN+rVV10 without spin, by our plane-wave PAW DFT code. That relaxed the cell's atoms again at its volume, to 0.003 eV/Å, and found its force constants by perturbation theory, at 300 eV and Γ. They were interpolated to 4×4×4 wavevectors. The long-ranged forces of the Born charges are left out in this cell, where the filled and empty levels at that k-point, which may be a defect's, lie within 0.5 eV, and the levels there are smeared by 0.05 eV. A mode's diffusivity sums its couplings to the others by the heat flux, and we gave that sum's delta function a Gaussian's standard deviation of 0.3 meV, which is four spacings of the lower half of the modes. The modes have Bose–Einstein statistics, and the structure is frozen at every temperature. Anharmonicity, the long free paths of sound waves, any electrons' heat and a film's interfaces are left out.", "known_error": "It usually reads low, and it failed its check on changes. For about 35 chalcogenide glasses and films at room temperature, it gave a median of about 0.75 of the measured value, and 0.6 to 1.15 for eight in ten. Most bulk selenides read about 0.7, as did Ge₂Sb₂Te₅, the best-measured film, while one laboratory's films and two Te-rich glasses mostly read high. It followed the changes among bulk Ge–Ga–Se glasses, but among like tellurides it did worse than assuming none. Other temperatures are unchecked, and many such glasses soften or crystallise below 600 K.", "at_300_k_w_per_m_k": 0.145, "along_x_y_and_z_at_300_k_w_per_m_k": [0.128, 0.155, 0.152], "by_temperature_w_per_m_k": {"100 K": 0.136, "150 K": 0.142, "200 K": 0.144, "250 K": 0.145, "300 K": 0.145, "400 K": 0.146, "500 K": 0.146, "600 K": 0.146}}, "notes_on_the_results": {"remarks": ["5 of the 6 melts showed Bragg peaks at first, and ended amorphous only when cooled again, faster."]}, "run_times": ["r²SCAN+rVV10 relaxation, perturbation theory and Allen–Feldman sums in our DFT code (99 atoms): 1,049 s on 16 vCPUs (AMD EPYC)."]}